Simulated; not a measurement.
{"formula": "Y2IrSi2", "space_group": "C2/m", "property": "Bader charges", "method": {"name": "r²SCAN, with Bader's analysis of the density", "program": "our DFT code", "known_error": "In our tests on over 100 crystals, our DFT code's and VASP's mean charges of an element differed by 0.01 e in the median, and by about 0.3 e at most, in perchlorates, where our DFT code's match a calculation with all the electrons."}, "notes": ["Sites are numbered by element in the order of the structure's list, and are given only where an element's atoms differ by 0.05 e or more.", "A Bader charge is not an oxidation state: in a salt it's usually smaller, and in an alloy it also counts how the atoms share the space.", "Our own script averages the atoms' charges, and gives any maximum of the density on a bond between two like atoms of a non-metal or metalloid to those atoms.", "Electrons between the atoms, as in an electride, count as an atom's unless the density has a maximum there.", "The values leave out spin–orbit coupling.", "The remaining notes are on the crystal's structure and ground state.", "r²SCAN can give a metal moments that are too large, or that the real one lacks, and can choose the wrong order."], "values": {"mean_charges_e": {"Y": 1.58, "Ir": -1.83, "Si": -0.66}, "charges_of_unlike_sites_e": {"Y1": 1.63, "Y2": 1.52, "Si1": 0.07, "Si2": -1.39}, "mean_basin_volumes_Å3": {"Y": 16.0, "Ir": 24.6, "Si": 20.7}}, "structure": {"cell": {"a": 10.656, "b": 4.197, "c": 10.041, "beta": 119.28}, "sites": [["Y", "4i", 0.0067, 0, 0.1793], ["Y", "4i", 0.1854, 0, 0.6041], ["Ir", "4i", 0.2725, 0, 0.1223], ["Si", "4i", 0.3556, 0, 0.9346], ["Si", "4i", 0.4951, 0, 0.6251]], "relaxed_in": "r²SCAN", "starting_structure": "a calculated one, made by putting other elements into a structure from the Materials Project or the Crystallography Open Database and relaxing it with the learned potential PET-OMat"}, "ground_state": {"method": "r²SCAN", "program": "our DFT code", "energy_above_hull_meV_per_atom": 0, "magnetic_order": "ferromagnetic"}, "run_times": {"this_property": ["Our DFT code, r²SCAN single point with Bader charges (10 atoms, 576 k-points, spin-polarised): 50 s on 16 vCPUs (AMD EPYC)."]}}